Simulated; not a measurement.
{"subject": "Diffusion of one Fe adatom on W(110)", "series": ["Adatoms on W(110), in which the adatom changes", "Fe adatoms on metals' bcc (110) faces, in which the substrate's metal changes"], "substrate": "The cell has W₆₄ and one adatom, in 10.95 × 10.95 Å at 109°, and is 22.2 Å high. It was cut from the bcc crystal (a = 3.162 Å in r²SCAN+rVV10), with close-packed rows along x, and its lowest 32 atoms are held. The clean slab was relaxed in each semilocal method, also from one random shake, which found nothing lower by over 0.02 eV. No other reconstruction was tried, whatever the real face does.", "method": {"r²SCAN+rVV10": "Plane-wave PAW in the DFT code, with a cutoff of 510 eV (the middle of a smooth one), 3 × 3 k-points centred on Γ, Gaussian smearing of 0.15 eV extrapolated to zero, and a dipole correction. Spin is collinear, with a free moment. Each site and saddle is converged to 0.03 eV/Å on DFT's own forces, and each saddle's DFT curvature along its path is negative or nearly zero, unless a doubt says otherwise. Forces had an SCF tolerance of 1e-6 eV an atom, which is looser than the default. Each energy had the default, and the program's search for lower electronic states.", "PBEsol": "Converged in the same way at its own lattice constant (-0.2%), with a cutoff of 420 eV. Its points began at r²SCAN+rVV10's, and it had no search of its own for other sites or paths.", "RPBE": "Converged in the same way at its own lattice constant (+1.1%), with a cutoff of 420 eV. Its points began at r²SCAN+rVV10's, and it had no search of its own for other sites or paths.", "search": "The learned potential PET-OMat-S v1.0.0, corrected to this case's 10 r²SCAN+rVV10 points, proposed the structures. From 6 unlike places it found 1 site and traced 2 paths between sites, and 2 exchanges with one surface atom, of which DFT followed the lowest if it came within about 0.6 eV of the hops. Every energy here is DFT's, but which sites a saddle joins, and the stability of each point in other directions, rest on that corrected potential. An exchange that DFT didn't follow can still end far below the adatom's lowest site.", "left_out": "The energies have no zero-point or thermal part, and no spin–orbit coupling. The cell is neutral, and the surface has no defects but those named."}, "known_errors": ["Against 87 measured barriers on flat faces, mostly of metals, r²SCAN+rVV10's median error is 26% (0.08 eV), more often too high than too low, which misses our mark of 20%. Between cases that share an adatom or a substrate and differ by over 0.1 eV, it has the right order in 169 of 186 pairs, with a mean error of 47% of the mean difference. The measurements have errors too, and those of different laboratories sometimes differ severalfold. On the 67 that all three have, the median errors are 25% in r²SCAN+rVV10, 26% in PBEsol and 19% in RPBE.", "Against 26 measured adsorption energies of metal atoms, nearly all on metals, r²SCAN+rVV10's median error is 26% (0.53 eV; always guessing the measured median gives 15%), and it binds too strongly in 21. That misses our mark of 10%.", "A harder search from other starts, begun on another potential, was made for 24 random cases of this sort. It changed none of 31 barriers by over 0.03 eV, and 2 more had a value in only one of the searches. Rearranged structures are only met by chance, and it met one over 0.1 eV below the usual search's lowest in 1 of those cases. In one its lowest site was 1.6 eV (20%) higher.", "In 15 random cases on flat metals, two more layers with a finer k-mesh and more vacuum changed barriers by a mean of 0.01 eV (2% of their mean size) and at most 0.03 eV, and adsorption energies by a mean of 0.04 eV (1% or less of their mean size) and at most 0.14 eV. In 1 case the larger cell gave no barrier. In one more the two cells' lowest sites were unlike structures, 2.8 eV apart.", "In 11 random cases on flat metals, a wider cell changed barriers by a mean of 0.01 eV (3% of their mean size) and at most 0.07 eV, and adsorption energies by a mean of 0.04 eV (1% of their mean size) and at most 0.11 eV. In one more the two cells' lowest sites were unlike structures, 1.1 eV apart."], "meanings": "An adsorption energy is from the clean slab and the free atom, and is negative where the atom binds. A barrier for hopping is the highest saddle on the lowest route that was found from the adatom's lowest site to a copy of it, less that site's energy. A structure counts as rearranged, and not as a site, if an atom of the slab has left its place, or if the adatom lies over 2 Å below where it would touch the slab from above (by covalent radii).", "energies_eV": {"barrier for hopping, in the easiest direction": {"r²SCAN+rVV10": 0.504, "PBEsol": 0.589, "RPBE": 0.503}, "adsorption energy": {"r²SCAN+rVV10": -4.561, "PBEsol": -5.215, "RPBE": -4.092}}, "agreement_between_methods": ["The barrier for hopping spans 0.086 eV among these 3 methods, or 16% of their mean size.", "The adsorption energy spans 1.123 eV among these 3 methods, or 24% of their mean size.", "They agree on the sign of each energy that more than one of them gives."], "rates_per_second": {"about": "At 25, 100, 250 and 400 °C, for crossing one copy of that saddle from the site that its barrier counts from, by transition-state theory with no tunnelling or recrossing. Every method takes r²SCAN+rVV10's prefactors, which treat the adatom alone, on a held slab, as a quantum harmonic oscillator. The prefactors haven't been checked against measurements, and an error of 0.1 eV in a barrier changes a rate 49-fold at 25 °C and 5.6-fold at 400 °C.", "hopping, in the easiest direction": {"prefactor": "1.6e12, 1.6e12, 1.6e12, 1.6e12 (from vibrations of 1.3, 4.8 and 6.6 THz at the site, and 4.1 and 6.4 THz across the saddle)", "r²SCAN+rVV10": "4.9e3, 2.5e5, 2.2e7, 2.7e8", "PBEsol": "1.8e2, 1.8e4, 3.4e6, 6.2e7", "RPBE": "5.1e3, 2.6e5, 2.3e7, 2.7e8", "fastest_over_slowest": "28, 15, 6.7, 4.4"}}, "routes_in_r²SCAN+rVV10": {"barrier for hopping, in the easiest direction": "Routes of this height span the whole plane. On the corrected potential one of them has 1 move, of 2.7 Å, and advances by (2.7, 0.0) Å."}, "sites_and_saddles_in_r²SCAN+rVV10": {"lowest site": {"place": "a long bridge (the lattice's own site)", "nearest_neighbours_A": "2 W at 2.45, 1 W at 2.83, 1 W at 2.84", "height_over_the_clean_slab's_outermost_atom_A": 1.84, "most_displaced_atom_of_the_slab": "W, by 0.07 Å", "adatom's_Bader_charge_e": -0.03, "adatom's_Hirshfeld_moment_muB": 2.91, "cell's_moment_muB": 2.06, "change_in_the_work_function_eV": -0.36, "atoms_around_the_adatom_A": "Fe 0.00 0.00 0.00; W -0.94 -1.32 -1.83; W 0.93 1.33 -1.84; W 1.80 -1.27 -1.77; W -1.81 1.28 -1.77; W -0.01 0.00 -4.00"}, "saddle of the hop": {"energy_over_the_lowest_site_eV": 0.504, "place": "a short bridge", "nearest_neighbours_A": "2 W at 2.43", "height_over_the_clean_slab's_outermost_atom_A": 1.96, "most_displaced_atom_of_the_slab": "W, by 0.05 Å", "adatom's_Bader_charge_e": 0.06, "adatom's_Hirshfeld_moment_muB": 3.06, "cell's_moment_muB": 2.36, "change_in_the_work_function_eV": -0.42, "adatom's_rough_share_of_the_motion_along_the_path": 0.96, "atoms_around_the_adatom_A": "Fe 0.00 0.00 0.00; W 0.47 -1.34 -1.97; W -0.47 1.34 -1.97; W 2.25 1.27 -1.92; W -2.26 -1.27 -1.92; W 3.19 -1.30 -1.94; W -3.19 1.30 -1.94"}}, "clean_surface": {"work_function_eV": {"r²SCAN+rVV10": 4.98, "PBEsol": 4.91, "RPBE": 4.67}, "top_layer's_d_band_centre_from_the_Fermi_level_eV": {"r²SCAN+rVV10": {"W": 0.0}}}, "free_atom": {"moment_muB": {"r²SCAN+rVV10": 4.0, "PBEsol": 4.0, "RPBE": 4.0}}, "run_times": ["r²SCAN+rVV10 relaxation of a bulk metal in the DFT code (1 atoms): 9 s on 8 vCPUs (AMD EPYC).", "r²SCAN+rVV10 relaxation of a clean slab (64 atoms): 432 s on 16 vCPUs (AMD EPYC).", "search for sites and paths on the learned potential PET-OMat-S v1.0.0 (65 atoms): 73 s on 8 vCPUs (Intel Xeon).", "r²SCAN+rVV10 single points that steer the search in the DFT code, 3 runs (65 atoms): 251 to 292 s each on 16 vCPUs (AMD EPYC).", "search for sites and paths on the learned potential PET-OMat-S v1.0.0, corrected to the DFT points so far, 3 runs (65 atoms): 77 to 97 s each on 8 vCPUs (AMD EPYC, Intel Xeon).", "r²SCAN+rVV10 points that settle a minimum, and its search for lower states, in the DFT code (65 atoms): 633 s on 16 vCPUs (AMD EPYC).", "r²SCAN+rVV10 points that settle a saddle, and its search for lower states, in the DFT code (65 atoms): 1,042 s on 16 vCPUs (Intel Xeon).", "r²SCAN+rVV10 single point of a clean slab, with the search for lower states, in the DFT code (64 atoms): 444 s on 16 vCPUs (AMD EPYC).", "r²SCAN+rVV10 states of a free atom in the DFT code (1 atoms): 74 s on 8 vCPUs (AMD EPYC).", "r²SCAN+rVV10 single points for the adatom's vibrations in the DFT code, 2 runs (65 atoms): 602 to 668 s each on 16 vCPUs (AMD EPYC).", "PBEsol relaxation of a bulk metal in the DFT code (1 atoms): 8 s on 8 vCPUs (AMD EPYC).", "PBEsol relaxation of a clean slab, 2 runs (64 atoms): 22 to 196 s each on 16 vCPUs (AMD EPYC).", "PBEsol single point of a clean slab, with the search for lower states, in the DFT code (64 atoms): 198 s on 16 vCPUs (AMD EPYC).", "PBEsol states of a free atom in the DFT code (1 atoms): 20 s on 8 vCPUs (AMD EPYC).", "PBEsol points that settle a minimum, and its search for lower states, in the DFT code (65 atoms): 545 s on 16 vCPUs (AMD EPYC).", "PBEsol points that settle a saddle, and its search for lower states, in the DFT code (65 atoms): 505 s on 16 vCPUs (Intel Xeon).", "RPBE relaxation of a bulk metal in the DFT code (1 atoms): 7 s on 8 vCPUs (AMD EPYC).", "RPBE relaxation of a clean slab, 2 runs (64 atoms): 18 to 209 s each on 16 vCPUs (AMD EPYC).", "RPBE single point of a clean slab, with the search for lower states, in the DFT code (64 atoms): 231 s on 16 vCPUs (AMD EPYC).", "RPBE states of a free atom in the DFT code (1 atoms): 76 s on 8 vCPUs (AMD EPYC).", "RPBE points that settle a minimum, and its search for lower states, in the DFT code (65 atoms): 627 s on 16 vCPUs (AMD EPYC).", "RPBE points that settle a saddle, and its search for lower states, in the DFT code (65 atoms): 598 s on 16 vCPUs (Intel Xeon)."]}